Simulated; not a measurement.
{"formula": "BaCu2Sb2", "space_group": "I4/mmm", "property": "electric field gradients and quadrupole couplings", "method": {"name": "r²SCAN", "program": "dft", "known_error": "In our tests on 74 crystals, 83 quadrupole couplings of various elements lay typically 10% from the measured ones, and within 25% four times in five, though small ones can be far off."}, "notes": ["The gradients are for atoms at rest. Vzz is the tensor's principal value of largest size. A coupling is the size of eQVzz/h, for the isotope's tabulated quadrupole moment Q (Stone, IAEA, INDC(NDS)-0833, 2021). A site's number counts its element's sites in the structure's order.", "Spin–orbit coupling is left out, which can move the gradients at and beside Sb. In our tests it moved some heavy elements' by next to nothing, and Bi's in Bi₂Se₃ by over half."], "caution": "The crystal's structure or ground state is in some doubt; see the notes after the results.", "values": {"sites": {"Ba1": {"Vzz_1e21_V_per_m2": 0.55, "asymmetry": 0.0, "isotope": "137Ba", "quadrupole_coupling_size_MHz": 3.14, "highest_NQR_line_MHz": 1.57}, "Ba2": {"Vzz_1e21_V_per_m2": 2.65, "asymmetry": 0.0, "isotope": "137Ba", "quadrupole_coupling_size_MHz": 15.1, "highest_NQR_line_MHz": 7.56}, "Cu1": {"Vzz_1e21_V_per_m2": -1.97, "asymmetry": 0.0, "Vzz_axis": "along c (towards a neighbouring Sb)", "isotope": "63Cu", "quadrupole_coupling_size_MHz": 10.5, "highest_NQR_line_MHz": 5.24}, "Cu2": {"Vzz_1e21_V_per_m2": 1.42, "asymmetry": 0.6, "Vzz_axis": "at right angles to c", "isotope": "63Cu", "quadrupole_coupling_size_MHz": 7.57, "highest_NQR_line_MHz": 4.0}, "Sb1": {"Vzz_1e21_V_per_m2": -31.0, "asymmetry": 0.0, "isotope": "121Sb", "quadrupole_coupling_size_MHz": 407, "highest_NQR_line_MHz": 122}, "Sb2": {"Vzz_1e21_V_per_m2": 2.08, "asymmetry": 0.0, "isotope": "121Sb", "quadrupole_coupling_size_MHz": 27.3, "highest_NQR_line_MHz": 8.18}, "Sb3": {"Vzz_1e21_V_per_m2": 28.6, "asymmetry": 0.0, "isotope": "121Sb", "quadrupole_coupling_size_MHz": 376, "highest_NQR_line_MHz": 113}}}, "structure": {"cell": {"a": 4.67, "c": 32.666}, "sites": [["Ba", "2a", 0, 0, 0], ["Ba", "4e", 0, 0, 0.3349], ["Cu", "4e", 0, 0, 0.2074], ["Cu", "8g", 0, 0.5, 0.0843], ["Sb", "4d", 0, 0.5, 0.25], ["Sb", "4e", 0, 0, 0.1259], ["Sb", "4e", 0, 0, 0.4549]], "relaxed_in": "r²SCAN", "starting_structure": "a calculated one from the Materials Cloud three-dimensional crystals database, as copied in the data set Massive Atomic Diversity"}, "ground_state": {"method": "r²SCAN", "program": "dft", "energy_above_hull_meV_per_atom": 9, "magnetic_order": "none"}, "notes_on_the_results": {"notes": ["By Löwdin's projections, Cu1's d orbitals hold 9.76 electrons, and dxy + dx²−y² − (dxz + dyz)/2 − dz² is −0.01, with z along the axis of Vzz; Cu2's d orbitals hold 9.79 electrons, and dxy + dx²−y² − (dxz + dyz)/2 − dz² is +0.02, with z along the axis of Vzz. These counts move charge from anions to cations, so they compare only between sites with like neighbours, and to about 0.03 electron. A positive imbalance makes Vzz more positive, but uneven p orbitals, which aren't counted, often outweigh it.", "At Ba1, Ba2, Sb1, Sb2 and Sb3, a coarser mesh of k-points may change the gradient by up to a quarter, or by 0.04 × 10²¹ V/m² where it is small.", "The remaining notes are on the crystal's structure and ground state.", "The crystal lies 9 meV per atom above another structure of this formula, one built by analogy with a form of BaNi₂As₂, in space group C2/m.", "Another structure of this formula, one from the Materials Project in space group P4/nmm, lies 6 meV per atom below the crystal."]}, "run_times": {"this_property": ["r²SCAN single point with electric field gradients (15 atoms, 512 k-points): 28 s on 16 vCPUs (AMD EPYC).", "r²SCAN single point with electric field gradients (15 atoms, 256 k-points): 42 s on 4 vCPUs (AMD EPYC).", "r²SCAN single point (15 atoms, 256 k-points): 53 s on 4 vCPUs (AMD EPYC).", "Together these used 14 vCPU-minutes."]}}